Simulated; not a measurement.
{"formula": "BaSr2Cr2O8", "space_group": "C2", "property": "band gap and magnetic moments under pressure", "method": {"name": "r²SCAN+U (U = 1 eV on Cr), from cells of slightly less and more volume with the shape and atoms relaxed, at 0 K", "program": "dft", "known_error": "In our tests of r²SCAN on nine mostly stiff crystals without moments, the gap's dE/d ln V was on average 1.0 eV from the measured one and its dE/dP 7 meV per GPa, though a soft crystal's error per GPa can be many times that, and those tests say nothing of a magnet's slopes."}, "notes": ["The remaining notes are on the crystal's structure and ground state.", "r²SCAN+U can choose the wrong magnetic order, or give one to a crystal that really has none.", "With a U, an order of the d orbitals can distort a crystal far more than it really does."], "caution": "Some of these results are doubtful; see the notes after them.", "values": {"gap_slope_with_pressure_meV_per_GPa": -5.7, "gap_slope_with_log_volume_eV": 0.48, "least_direct_gap_slope_with_log_volume_eV": 0.29, "log_moment_slope_with_log_volume": 0.15, "hydrostatic_bulk_modulus_GPa": 84.9}, "structure": {"cell": {"a": 9.695, "b": 5.607, "c": 7.567, "beta": 115.17}, "sites": [["Ba", "2a", 0, 0, 0], ["Sr", "4c", 0.2042, 0.0135, 0.6134], ["Cr", "4c", 0.0916, 0.511, 0.7741], ["O", "4c", 0.0181, 0.2647, 0.3136], ["O", "4c", 0.0205, 0.7559, 0.3153], ["O", "4c", 0.1734, 0.5322, 0.0204], ["O", "4c", 0.2258, 0.5072, 0.6852]], "relaxed_in": "r²SCAN+U (U = 1 eV on Cr)", "starting_structure": "a calculated one, made by putting other elements into a structure from the Materials Project or the Crystallography Open Database and relaxing it with the learned potential PET-OMat"}, "ground_state": {"method": "r²SCAN+U", "program": "dft", "energy_above_hull_meV_per_atom": 1, "band_gap_eV": 0.5, "magnetic_order": "ferromagnetic", "kind_of_order_is_decided_in_this_method": false}, "notes_on_the_results": {"notes": ["With 2% less and more volume (steps of 0.02 in ln V), and the shape and atoms relaxed, in the same magnetic order, the pressure changes by +1.78 and −1.61 GPa, which is a bulk modulus of 84.9 GPa. Each 1% of volume changes a by 0.40%, b by 0.42% and c by 0.21%, and the angles too.", "The r²SCAN+U gap changes by −10 meV when squeezed and by +10 meV when stretched, so dE/d ln V is 0.48 eV and dE/dP is −5.7 meV per GPa.", "The least direct gap changes by −6 meV when squeezed and by +6 meV when stretched, so its dE/d ln V is 0.29 eV and its dE/dP is −3.5 meV per GPa.", "The integral of the spin density's size, which is 0.19 μB per atom, changes by −0.30% when squeezed and by +0.29% when stretched, so d ln m/d ln V is 0.15. The net moment doesn't change.", "Its elastic constants didn't settle whether the structure is mechanically stable, and these results are for it with its symmetry kept.", "A slope of under 1 eV in the volume is within the method's error, so even its sign is unsure.", "The remaining notes are on the crystal's structure and ground state.", "The crystal's relaxation began in space group R-3m with 13 atoms in the primitive cell, and didn't keep that symmetry.", "The magnetic order is undecided, since the lowest states are too close to rank with confidence.", "The gap depends on the order: in r²SCAN+U and on the same k-points, another state, with opposed spins and no net moment, has a gap that is 0.12 eV wider.", "In our tests on oxides of tetravalent or pentavalent Cr, so narrow a gap in r²SCAN with a U was typically a quarter of HSE06's. So it may be several times too narrow, though the only one that we could set against measurement was too wide."]}, "run_times": {"this_property": ["r²SCAN+U relaxation in a fixed cell, 7 runs (13 atoms, 192 k-points, spin-polarised): from 40 s (2 steps) to 95 s (7 steps) on 16 vCPUs (AMD EPYC), summing to 8.5 min.", "r²SCAN+U single point with band energies, 3 runs (13 atoms, 192 k-points, bands at 55 k-points, spin-polarised): 28 to 51 s each on 16 vCPUs (AMD EPYC), summing to 1.9 min.", "Together these used 2.8 vCPU-hours."]}}